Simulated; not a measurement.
{"film": "amorphous In–Ga–Zn oxide (In:Ga:Zn = 2:1:2)", "defect": "two H in an oxygen vacancy", "method": "Plane-wave PAW DFT in our DFT code, at the one k-point (¼, ¼, ¼) and at the film's own fixed lattice. r²SCAN found the structures, with the middle of a smooth cutoff at 330 eV in the searches and then at 540 eV. HSE06, DD-PBE0 and HISS are single points at those structures, at 510 eV. DD-PBE0 has 1/ε∞ = 0.265 of exact exchange, by the film's calculated ε∞, and HISS is a double range-separated hybrid. An even number of electrons was relaxed without spin, and then tested for a lower magnetic state in r²SCAN, but in the hybrids only at saddles with a narrow gap. \"HSE06, relaxed\" is no single point, but has each structure converged again in HSE06. At each charge DFT relaxed starting structures about the site, and for a full shell that stayed there a learned potential proposed more. The lowest form at the site was taken, which needn't be the lowest in the cell. Where hops were searched, it then settled, step by step, into any lower minimum that it reaches with its electrons kept, either over less than 0.2 eV or, if that minimum is no hop away, by a way no higher than its lowest hop. Values are for the settled form unless they say otherwise. At charge 0 only forms with both H on metals were searched, and others may lie lower. At +2, which was searched less widely, the pair is H₂, or one H on metal with a hydroxyl near it. A formation energy has the Fermi level at the conduction edge, counts O from ½O₂ and H from ½H₂ at rest, and has Kumagai and Oba's correction for a charge's images. A level (q/q′) is the Fermi level at which those charges tie. Levels are counted from the same method's conduction edge in the perfect cell, with its atoms at rest, so a negative one is in the gap and a positive one in the band. A hop moves an O or H by over 1.5 Å to another site, or changes what an H is bonded to. It keeps any trapped electrons at every minimum and saddle on its way, and in r²SCAN has a barrier back of at least 0.15 eV. Its barrier is r²SCAN's highest saddle over the start, with no zero-point energy or correction for images. Where it has several, those within 0.1 eV of that one were tested too, and some lower ones, as where its prefactor is large. Its rate adds the waiting time over any of them that lengthens the wait by a quarter or more in some method. An untested one may still be the slowest. A rate is along that one way, and counts no time in any minimum but the start. A hop's end may fall further. A single hop may be undone, so these aren't the activation energies of diffusion. Rates are from harmonic transition-state theory with quantum modes and no thermal expansion, times Skodje and Truhlar's tunnelling factor for a parabolic barrier. A prefactor is one saddle's rate divided by exp(−barrier/kT), so it includes the zero-point energy, which the barrier leaves out. Every method's rate has r²SCAN's prefactor, in which any other mode within 15 cm⁻¹ of zero counts as 15. A site that has no such form, as one that traps nothing, has no value. A hop is a site's lowest of its sort in r²SCAN, even where the defect would sooner ionise. A site has no value where none of that sort was converged, and may have none where its search suggests a lower one, so those that have one needn't be typical. Nor has it one in a method in which the hop is shallow, with a filled level at its start or a counted saddle over the conduction edge or within 0.3 eV of it. Two sites of a cell that give the same values, as where they lead to one form, count once. Each quantity is over the sites that have it in all the methods shown, and a method that lacks over a fifth of its sites isn't shown. Sites are grouped by the metals about the vacant site, the hydroxyl's O or the hydride, and for a level about the O that was taken out.", "film's_making": "The film is modelled by 7 cubic, periodic and stoichiometric cells of 161 atoms, with no surface and no hydrogen of their own. A learned potential cooled each from a melt, at 10 K/ps from 1,900 to 700 K, at no pressure. 1 more of this film's cells was dropped for beginning to crystallise. r²SCAN relaxed the cells to zero pressure, though a cube keeps a shear stress of about 1 GPa, and aged them: it put a vacancy (neutral, and +2) or a proton at each O, or a hydride beside each metal atom, relaxed, undid that and relaxed again, and kept any form that was over 0.04 eV lower with no O–O or metal–metal bond. A wider search can still find lower ones. A sputtered or ALD film isn't made so, and its structure may differ.", "known_errors": {"levels": "At 34 sites r²SCAN's search was repeated with twice the effort and another seed. Of their 60 forms, 49 kept their energy within 0.05 eV. Seven came out lower, by up to 0.4 eV (about 30% of r²SCAN's gap), and four higher, by up to 0.75. Forms in five compositions were relaxed again in cells eight times as large, in r²SCAN at the lower cutoff and with no new search. Some bare vacancies then gave their electrons to the band, and fell by 0.4 to 1.5 eV (30% of r²SCAN's gap or more), so the small cell can hold forms that a film wouldn't. They were all three neutral ones whose filled level lay within 0.3 eV of the conduction edge, three of 13 from there to 0.7, and seven of nine at +1 within 0.6, but none of 13 deeper forms. With electrons kept at the defect, 39 levels moved by 0.05 eV (root mean square; 4% of that gap), and 81 formation energies by 0.06, but 20 others, in which more than five atoms move over 0.5 Å, by 0.18 (15%). At the same structures, 16 r²SCAN levels differed in VASP by 0.04 eV, and 40 formation energies by 0.07 (root mean squares; 3 and 5% of the gap). From each method's conduction edge, 29 levels lay on average 0.57 eV higher in r²SCAN than in the RPA with G₀W₀'s edge, and 0.40 higher in HSE06 (19 and 14% of G₀W₀'s gap). DD-PBE0's and HISS's differed from the RPA's by 2 and 5% of it (root mean squares), though their gaps are 17% wider.", "hops": "At 34 sites r²SCAN's search was repeated with twice the effort and another seed. Of their 50 lowest barriers, 37 stayed within 0.05 eV. The rest moved by a median of 24%, and three several-fold, mostly as the defect began in another form. At the full cutoff and with opposite finite differences, 12 hops' r²SCAN prefactors moved by 0.08 of a decade (root mean square; 20%), but the harmonic approximation itself wasn't tested. Converged again in cells eight times as large, in r²SCAN at the lower cutoff, 61 barriers moved by 0.10 eV (root mean square; 12% of their mean), and most where the defect rearranges the film widely. Nine more had saddles whose filled level lay over r²SCAN's conduction edge or within 0.3 eV of it, and at least four of those ionised. Even with their electrons kept at the defect, the nine fell by 25% on average (17% in HSE06 at those structures), and two by over 75%. At the same structures, 31 r²SCAN barriers differed in VASP by 0.05 eV (root mean square; 6%). Against the RPA at the same structures, 36 barriers of defects with H were on average 12% lower in r²SCAN, and 7 to 8% in HSE06 and DD-PBE0, while HISS's scattered by 12%. For 24 of bare vacancies, the root mean square difference was 5% in HSE06 and DD-PBE0, 10% in r²SCAN and 14% in HISS."}, "lab_check": {"levels": "We found no measured thermodynamic level or formation energy of this defect in an amorphous film, so those and their trends with composition are unchecked. HSE06's gap of amorphous InGaZnO₄ is 21% under measured ones, and DD-PBE0's and HISS's are 8 to 9% over.", "hops": "We found no measured barrier or rate that is known to be this defect's, so these values are unchecked. Models of films' anneals and transistors' drift that were built on like calculations have missed their tests against measurements."}, "density_g/cm³": 6.03, "sites": "7 in 7 cells, each chosen at random, apart from its cell's others", "mean_gap_eV": {"r²SCAN": 1.21, "HSE06": 2.32, "DD-PBE0": 3.16, "HISS": 3.23, "HSE06, relaxed": 2.37}, "sites_that_trap_no_further_electrons_in_r²SCAN,_which_alone_searched_them": 0, "other_sites_by_their_stable_charge_at_the_conduction_edge,_before_any_hop": {"r²SCAN": {"+2": 7}, "HSE06": {"+2": 7}, "DD-PBE0": {"+2": 7}, "HISS": {"+2": 7}, "HSE06, relaxed": {"+2": 5}}, "the level (+2/0) from the conduction edge, in eV": {"sites": 7, "mean": {"r²SCAN": 0.9, "HSE06": 0.76, "DD-PBE0": 0.4, "HISS": 0.43}, "standard_deviation": {"r²SCAN": 0.12, "HSE06": 0.1, "DD-PBE0": 0.1, "HISS": 0.11}, "least": {"r²SCAN": 0.7, "HSE06": 0.6, "DD-PBE0": 0.24, "HISS": 0.27}, "most": {"r²SCAN": 1.05, "HSE06": 0.89, "DD-PBE0": 0.53, "HISS": 0.55}}, "the level (+2/0) from the conduction edge once each charge has made the most downhill of its lowest few hops, if any, in eV": {"sites": 7, "mean": {"r²SCAN": 0.79, "HSE06": 0.62, "DD-PBE0": 0.27, "HISS": 0.31}, "standard_deviation": {"r²SCAN": 0.13, "HSE06": 0.16, "DD-PBE0": 0.16, "HISS": 0.14}, "least": {"r²SCAN": 0.59, "HSE06": 0.37, "DD-PBE0": 0.01, "HISS": 0.08}, "most": {"r²SCAN": 0.97, "HSE06": 0.82, "DD-PBE0": 0.46, "HISS": 0.49}}, "the formation energy at charge +2, in eV": {"sites": 7, "mean": {"r²SCAN": 2.19, "HSE06": 2.35, "DD-PBE0": 3.07, "HISS": 3.23}, "standard_deviation": {"r²SCAN": 0.38, "HSE06": 0.44, "DD-PBE0": 0.45, "HISS": 0.5}, "least": {"r²SCAN": 1.62, "HSE06": 1.71, "DD-PBE0": 2.4, "HISS": 2.41}, "most": {"r²SCAN": 2.52, "HSE06": 2.69, "DD-PBE0": 3.42, "HISS": 3.68}}, "the formation energy at charge 0, in eV": {"sites": 7, "mean": {"r²SCAN": 4.0, "HSE06": 3.87, "DD-PBE0": 3.87, "HISS": 4.08, "HSE06, relaxed": 3.86}, "standard_deviation": {"r²SCAN": 0.3, "HSE06": 0.33, "DD-PBE0": 0.35, "HISS": 0.41, "HSE06, relaxed": 0.33}, "least": {"r²SCAN": 3.52, "HSE06": 3.37, "DD-PBE0": 3.37, "HISS": 3.51, "HSE06, relaxed": 3.37}, "most": {"r²SCAN": 4.32, "HSE06": 4.28, "DD-PBE0": 4.3, "HISS": 4.65, "HSE06, relaxed": 4.27}}, "the energy of filling the same site's vacancy from H₂, from charge 0 to 0, for each H and with electrons at the conduction edge, in eV": {"sites": 7, "mean": {"r²SCAN": 0.12, "HSE06": 0.17, "DD-PBE0": 0.15, "HISS": 0.07, "HSE06, relaxed": 0.17}, "standard_deviation": {"r²SCAN": 0.19, "HSE06": 0.2, "DD-PBE0": 0.21, "HISS": 0.25, "HSE06, relaxed": 0.2}, "least": {"r²SCAN": -0.19, "HSE06": -0.17, "DD-PBE0": -0.19, "HISS": -0.34, "HSE06, relaxed": -0.16}, "most": {"r²SCAN": 0.42, "HSE06": 0.49, "DD-PBE0": 0.48, "HISS": 0.45, "HSE06, relaxed": 0.48}}, "the energy of filling the same site's vacancy from H₂, from charge +2 to 0, for each H and with electrons at the conduction edge, in eV": {"sites": 6, "mean": {"r²SCAN": 0.34, "HSE06": 0.21, "DD-PBE0": -0.16, "HISS": -0.19, "HSE06, relaxed": 0.17}, "standard_deviation": {"r²SCAN": 0.28, "HSE06": 0.3, "DD-PBE0": 0.3, "HISS": 0.32, "HSE06, relaxed": 0.29}, "least": {"r²SCAN": -0.2, "HSE06": -0.35, "DD-PBE0": -0.72, "HISS": -0.73, "HSE06, relaxed": -0.37}, "most": {"r²SCAN": 0.63, "HSE06": 0.5, "DD-PBE0": 0.14, "HISS": 0.17, "HSE06, relaxed": 0.47}}, "the barrier of the lowest hop found at charge 0 (H moves among the metals), in eV": {"sites": 6, "mean": {"r²SCAN": 0.54, "HSE06": 0.55, "DD-PBE0": 0.56, "HISS": 0.61, "HSE06, relaxed": 0.55}, "standard_deviation": {"r²SCAN": 0.22, "HSE06": 0.16, "DD-PBE0": 0.15, "HISS": 0.14, "HSE06, relaxed": 0.16}, "least": {"r²SCAN": 0.33, "HSE06": 0.38, "DD-PBE0": 0.39, "HISS": 0.44, "HSE06, relaxed": 0.38}, "most": {"r²SCAN": 0.92, "HSE06": 0.82, "DD-PBE0": 0.82, "HISS": 0.78, "HSE06, relaxed": 0.81}}, "the barrier of the lowest hop found at charge 0 (from two H on metals to one H on metal and a hydroxyl), in eV": {"sites": 7, "mean": {"HSE06": 1.26, "DD-PBE0": 1.29, "HISS": 1.45, "HSE06, relaxed": 1.27}, "standard_deviation": {"HSE06": 0.35, "DD-PBE0": 0.36, "HISS": 0.46, "HSE06, relaxed": 0.35}, "least": {"HSE06": 0.79, "DD-PBE0": 0.82, "HISS": 0.75, "HSE06, relaxed": 0.8}, "most": {"HSE06": 1.7, "DD-PBE0": 1.74, "HISS": 2.05, "HSE06, relaxed": 1.72}, "note": "In r²SCAN the hop is shallow at 3 of them, where a larger cell would probably lower its barrier."}, "log10 of the rate per second of the lowest hop found at charge 0 (from two H on metals to one H on metal and a hydroxyl), at 100 °C": {"sites": 7, "mean": {"HSE06": -2.4, "DD-PBE0": -2.7, "HISS": -4.9, "HSE06, relaxed": -2.5}, "standard_deviation": {"HSE06": 4.1, "DD-PBE0": 4.2, "HISS": 5.4, "HSE06, relaxed": 4.1}}, "log10 of the rate per second of the lowest hop found at charge 0 (from two H on metals to one H on metal and a hydroxyl), at 250 °C": {"sites": 7, "mean": {"HSE06": 2.0, "DD-PBE0": 1.8, "HISS": 0.3, "HSE06, relaxed": 2.0}, "standard_deviation": {"HSE06": 2.8, "DD-PBE0": 2.9, "HISS": 3.8, "HSE06, relaxed": 2.8}}, "log10 of the rate per second of the lowest hop found at charge 0 (from two H on metals to one H on metal and a hydroxyl), at 400 °C": {"sites": 7, "mean": {"HSE06": 4.6, "DD-PBE0": 4.4, "HISS": 3.2, "HSE06, relaxed": 4.5}, "standard_deviation": {"HSE06": 2.1, "DD-PBE0": 2.2, "HISS": 2.8, "HSE06, relaxed": 2.1}}, "the barrier of the lowest hop found at charge 0 (from two H on metals to H₂), in eV": {"sites": 6, "mean": {"HSE06": 1.59, "DD-PBE0": 1.63, "HISS": 1.82, "HSE06, relaxed": 1.6}, "standard_deviation": {"HSE06": 0.4, "DD-PBE0": 0.41, "HISS": 0.49, "HSE06, relaxed": 0.4}, "least": {"HSE06": 1.12, "DD-PBE0": 1.14, "HISS": 1.23, "HSE06, relaxed": 1.13}, "most": {"HSE06": 2.26, "DD-PBE0": 2.32, "HISS": 2.63, "HSE06, relaxed": 2.27}, "note": "In r²SCAN the hop is shallow at 3 of them, where a larger cell would probably lower its barrier."}, "log10 of the rate per second of the lowest hop found at charge 0 (from two H on metals to H₂), at 100 °C": {"sites": 6, "mean": {"HSE06": -7.2, "DD-PBE0": -7.7, "HISS": -10.3, "HSE06, relaxed": -7.3}, "standard_deviation": {"HSE06": 5.3, "DD-PBE0": 5.4, "HISS": 6.4, "HSE06, relaxed": 5.3}}, "log10 of the rate per second of the lowest hop found at charge 0 (from two H on metals to H₂), at 250 °C": {"sites": 6, "mean": {"HSE06": -1.3, "DD-PBE0": -1.6, "HISS": -3.5, "HSE06, relaxed": -1.4}, "standard_deviation": {"HSE06": 3.8, "DD-PBE0": 3.9, "HISS": 4.5, "HSE06, relaxed": 3.8}}, "log10 of the rate per second of the lowest hop found at charge 0 (from two H on metals to H₂), at 400 °C": {"sites": 6, "mean": {"HSE06": 2.0, "DD-PBE0": 1.7, "HISS": 0.3, "HSE06, relaxed": 1.9}, "standard_deviation": {"HSE06": 2.9, "DD-PBE0": 3.0, "HISS": 3.5, "HSE06, relaxed": 2.9}}, "log10 of the rate per second of the lowest hop found at charge 0 (H moves among the metals), at 100 °C": {"sites": 5, "mean": {"r²SCAN": 5.5, "HSE06": 5.4, "DD-PBE0": 5.3, "HISS": 4.5, "HSE06, relaxed": 5.4}, "standard_deviation": {"r²SCAN": 3.5, "HSE06": 2.5, "DD-PBE0": 2.3, "HISS": 1.6, "HSE06, relaxed": 2.4}}, "log10 of the rate per second of the lowest hop found at charge 0 (H moves among the metals), at 250 °C": {"sites": 5, "mean": {"r²SCAN": 7.6, "HSE06": 7.6, "DD-PBE0": 7.5, "HISS": 7.0, "HSE06, relaxed": 7.6}, "standard_deviation": {"r²SCAN": 2.6, "HSE06": 1.8, "DD-PBE0": 1.7, "HISS": 1.2, "HSE06, relaxed": 1.8}}, "log10 of the rate per second of the lowest hop found at charge 0 (H moves among the metals), at 400 °C": {"sites": 5, "mean": {"r²SCAN": 8.9, "HSE06": 8.8, "DD-PBE0": 8.8, "HISS": 8.3, "HSE06, relaxed": 8.8}, "standard_deviation": {"r²SCAN": 2.1, "HSE06": 1.5, "DD-PBE0": 1.4, "HISS": 0.9, "HSE06, relaxed": 1.5}}}